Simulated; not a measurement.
{"formula": "BaLaAgSe2S", "space_group": "Cmcm", "property": "point defect", "of": {"defect": "Zr on La's site"}, "method": {"name": "r²SCAN+rVV10 supercell at one k-point, searched from several starting structures in PBEsol, corrected for its size, and set against HSE06's band edges", "program": "VASP 6.6.1, with our DFT code for the band edges and the permittivity, and pydefect 0.10.1 for the correction"}, "notes": ["Charges from +1 to −1 were calculated, in a supercell of 48 atoms whose images lie 9.6 Å apart. There, at one mean-value k-point, away from Γ, VASP relaxed eleven defect structures with PBEsol, and then, with r²SCAN+rVV10, the best at each charge that the defect held. A relaxation stops, often at its first step in the second functional, once it is predicted to gain under 4 meV more in the first or 8 meV in the second, and that gain is counted. One that runs out of steps may have up to 50 meV left. The size correction (after Kumagai and Oba) uses a static permittivity of 12.4 to 15.5 by axis.", "Where Zr has a partly filled d or f shell, its levels are less sure, since r²SCAN misplaces such a shell. Much of the conduction-band bottom lies on La, whose 4f levels r²SCAN+rVV10 misplaces, so the defect's levels are less sure than usual.", "Only the nearest neighbours are listed, so longer bonds may be left out.", "The remaining notes are on the crystal's structure and ground state.", "r²SCAN+rVV10 puts Cu's and Ag's filled d levels too high, so such a compound's gap is typically 0.6 to 1.1 eV too narrow, and can close."], "values": {"host_band_gap_eV": 2.31, "stable_charges": [1, 0], "further_charges_may_be_stable": true, "transition_levels": [{"charges": "+1/0", "above_valence_band_eV": 1.8, "below_conduction_band_eV": 0.51, "kind": "electron localised at the defect"}], "formation_energy_with_fermi_level_at_valence_band_top_eV": {"+1": -0.43, "0": 1.37, "-1": 4.16}, "formation_energy_with_fermi_level_in_mid_gap_eV": 0.72, "growth_for_these_energies": {"favours_the_defect": "most", "chemical_potentials_from_elements_at_0_K_eV": {"Zr": -4.37, "La": -5.46}, "in_equilibrium_with": ["elemental Ag", "solid BaLaAgSe₃ (structure by analogy)", "solid La₂ZrS₅ from the Materials Project", "solid Ba₂LaAg₅Se₆ from OQMD", "solid Ba₂ZrSe₂S₂ from Alexandria"]}, "unpaired_electrons": {"+1": 0, "0": 1}, "capture_of_a_carrier": {"charge_before": 0, "captures": "hole", "zero_phonon_line_eV": 1.8, "relaxation_energy_eV": 0.36, "mean_phonon_energy_meV": 20, "huang_rhys_factor": 17.9, "classical_barrier_to_nonradiative_capture_eV": 1.44, "emission_peak_if_radiative_eV": 1.44, "emission_width_at_300_K_eV": 0.33}}, "structure": {"cell": {"a": 4.343, "b": 14.02, "c": 10.804}, "sites": [["Ag", "4c", 0, 0.4732, 0.25], ["Ba", "4c", 0, 0.7399, 0.25], ["La", "4a", 0, 0, 0], ["Se", "8f", 0, 0.3567, 0.0588], ["S", "4c", 0, 0.0755, 0.25]], "relaxed_in": "r²SCAN+rVV10", "starting_structure": "a calculated one from the Open Quantum Materials Database"}, "ground_state": {"method": "r²SCAN+rVV10", "program": "our DFT code", "energy_above_hull_meV_per_atom": 0, "magnetic_order": "none"}, "notes_on_the_results": {"notes": ["Aligned by the mean electrostatic potential, HSE06's valence-band top lies 0.33 eV below r²SCAN+rVV10's, and its conduction-band bottom 0.12 eV above r²SCAN+rVV10's, whose gap is 1.86 eV with the supercell's settings. Unless it is said below, a deep level stays put while those edges move, so its depth changes by that edge's shift.", "At the level (+1/0) the electron is localised on a single Zr (one with 2 S and 4 Se neighbours). Its energy is taken from the orbital that it fills, in the distorted cell with that orbital empty, since r²SCAN would spread it out, and moves with the conduction-band bottom from r²SCAN to HSE06. It isn't known whether the defect can turn negative, since no starting structure put a second electron into the first one's distortion.", "At a charge of +1, it has 2 S at 2.68 Å, 4 Se at 2.76 Å and 4 Ag at 3.48 to 3.51 Å, where La had 2 S at 2.90 Å, 4 Se at 3.03 Å and 4 Ag at 3.49 Å. At a charge of 0 the defect has the localised electron. 72% of its orbital is on one Zr. The Zr's 2 bonds to S, of 2.68 Å, lengthen by 0.01 Å, and its 4 bonds to Se, of 2.76 Å, lengthen by 0.09 Å.", "At a charge of 0 the defect can capture a hole from the valence-band top, which frees 1.80 eV. The atoms then move, by 2.7 amu^½ Å in mass-weighted distance, and give 0.36 eV to phonons, so the emission peaks at 1.44 eV. Of that relaxation, 0.16 eV is the correction for the cell's size, mostly for the ions' polarisation beyond it. The motion and its forces are only those within the cell. By the forces that set off that motion, the phonons' mean energy is 20 meV, and so the Huang–Rhys factor is 18. That makes the band 0.20 eV wide at half its height in the cold, and 0.33 eV at 300 K. The two states' parabolas cross 1.4 eV up, which is the classical barrier to capture without light. Any error in HSE06's gap passes into these energies. Stiff modes rule the phonons' mean energy, so the Huang–Rhys factor is a lower bound. In our tests in GaN, this method's emission peaks were 0.15 to 0.9 eV too low.", "With the Fermi level less than 0.43 eV above the valence-band top its energy is below zero, so it would form until it had pushed the Fermi level back."], "on_the_method": {"known_error": "Twenty donors' levels were 0.15 eV from measured ones on average, but the seven deeper than 0.1 eV were 0.4 off and the worst 1.4; formation energies were 0.5 eV off for Schottky and Frenkel pairs, nearly all in halides, and a like calculation of neutral oxygen vacancies was 0.8 eV off."}}, "run_times": {"this_property": ["Our DFT code, r²SCAN single point, 2 runs (12 atoms): 12 s (48 k-points) and 18 s (144 k-points) on 4 vCPUs (AMD EPYC).", "Our DFT code, r²SCAN single point with band energies (12 atoms, 48 k-points, bands at 52 k-points): 10 s on 16 vCPUs (AMD EPYC).", "Our DFT code, r²SCAN single point with band energies, 2 runs (12 atoms, 48 k-points): 13 s (bands at 16 k-points) and 14 s (bands at 8 k-points) on 4 vCPUs (AMD EPYC).", "Our DFT code, HSE06 single point with band energies (12 atoms, 48 k-points, bands at 2 k-points): 4.6 min on 16 vCPUs (Intel Xeon).", "Our DFT code, r²SCAN single point with band energies (12 atoms, 81 k-points, bands at 4 k-points): 21 s on 4 vCPUs (Intel Xeon).", "Our DFT code, r²SCAN DFPT Γ-point phonons, permittivity and Born charges with their ground state (12 atoms, 48 k-points, further k-points of its own for the field's response): 55 s on 16 vCPUs (AMD EPYC).", "pydefect, finite-size charge corrections, 17 runs: 2 to 4 s each on 4 vCPUs (AMD EPYC), summing to 43 s.", "Its runs, timed or not, include those on the perfect crystal, and any on an element, but not those behind its hull of competing phases."]}}